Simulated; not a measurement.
{"formula": "Mg14FeGa", "space_group": "Amm2", "property": "electric field gradients and quadrupole couplings", "method": {"name": "r²SCAN", "program": "dft", "known_error": "In our tests on 74 crystals, none a known magnet or with a U, 83 quadrupole couplings lay typically 10% from the measured ones, but small ones can be far off, and in four salts with nearly degenerate d orbitals Fe's Mössbauer splittings were mostly 1.6 to 3 times too large."}, "notes": ["The gradients are those of the magnetic state, whose order, uneven filling of the orbitals or slight distortion can give a site a gradient or an asymmetry that the structure's symmetry forbids.", "The remaining notes are on the crystal's structure and ground state.", "r²SCAN puts the magnetic metals Cr, Fe and Co too low in energy beside many of their compounds, so one that has been made can seem unstable, most of all where that element is among its competing phases.", "r²SCAN can give a metal moments that are too large, or that the real one lacks, and can choose the wrong order."], "caution": "Some of these results are doubtful; see the notes after them.", "values": {"sites": null}, "structure": {"cell": {"a": 10.008, "b": 6.309, "c": 10.693}, "sites": [["Mg", "2a", 0, 0, 0], ["Mg", "2a", 0, 0, 0.5007], ["Mg", "4c", 0.2514, 0, 0.6721], ["Mg", "4c", 0.2533, 0, 0.1684], ["Mg", "4d", 0, 0.2491, 0.2535], ["Mg", "4e", 0.5, 0.251, 0.7422], ["Mg", "8f", 0.2685, 0.2476, 0.9254], ["Fe", "2b", 0.5, 0, 0.9939], ["Ga", "2b", 0.5, 0, 0.5009]], "relaxed_in": "r²SCAN", "starting_structure": "a calculated one from the Alexandria database"}, "ground_state": {"method": "r²SCAN", "program": "dft", "energy_above_hull_meV_per_atom": 88, "magnetic_order": "antiferromagnetic"}, "notes_on_the_results": {"notes": ["The gradients are for atoms at rest. Vzz is the tensor's principal value of largest size, in 10²¹ V/m², and η its asymmetry. C_Q is the size of eQVzz/h, for ⁶⁹Ga, which has spin 3/2 and Q = +171 mb (Stone, IAEA, INDC(NDS)-0833, 2021). A site's number counts its element's sites in the structure's order. None is given as a value, since a gradient at Ga didn't settle.", "The gradient at Ga didn't settle, since its Vzz of about +0.90 changes by 0.68 on a coarser mesh of k-points.", "Vzz at other sites: Mg1 −0.15, Mg2 +0.05 (with η = 0.80, so of unsure sign), Mg3 +0.29, Mg4 −0.19, Mg5 −0.16, Mg6 −0.59 (with η = 0.97, so of unsure sign), Mg7 −0.42, Fe +1.90. Vzz at Mg1, Mg2, Mg4 and Fe is unsure, since it changes much with the k-points.", "At another element's site that isn't called unsure, a coarser mesh of k-points may change the gradient by up to a quarter, or by 0.04 × 10²¹ V/m² where it is small."]}, "run_times": {"this_property": ["r²SCAN single point with electric field gradients, 2 runs (32 atoms, spin-polarised): 2.0 min (96 k-points) and 3.2 min (168 k-points) on 16 vCPUs (Intel Xeon)."]}}